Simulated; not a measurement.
{"formula": "V6Mo5Al", "space_group": "Immm", "property": "Bader charges", "method": {"name": "r²SCAN, with Bader's analysis of the density", "program": "our DFT code", "known_error": "In our tests on over 100 crystals, our DFT code's and VASP's mean charges of an element differed by 0.01 e in the median, and by about 0.3 e at most, in perchlorates, where our DFT code's match a calculation with all the electrons."}, "notes": ["Sites are numbered by element in the order of the structure's list, and are given only where an element's atoms differ by 0.05 e or more.", "A Bader charge is not an oxidation state: in a salt it's usually smaller, and in an alloy it also counts how the atoms share the space.", "Our own script averages the atoms' charges, and gives any maximum of the density on a bond between two like atoms of a non-metal or metalloid to those atoms.", "Electrons between the atoms, as in an electride, count as an atom's unless the density has a maximum there."], "values": {"mean_charges_e": {"V": 0.61, "Mo": -0.75, "Al": 0.13}, "charges_of_unlike_sites_e": {"V1": 0.56, "V2": 0.63, "Mo1": -0.83, "Mo2": -0.64, "Mo3": -0.83}, "mean_basin_volumes_Å3": {"V": 11.1, "Mo": 18.3, "Al": 13.1}}, "structure": {"cell": {"a": 4.295, "b": 6.137, "c": 12.998}, "sites": [["V", "4g", 0, 0.2383, 0], ["V", "8l", 0, 0.2543, 0.3309], ["Mo", "2b", 0, 0.5, 0.5], ["Mo", "4i", 0, 0, 0.169], ["Mo", "4j", 0.5, 0, 0.341], ["Al", "2c", 0.5, 0.5, 0]], "relaxed_in": "r²SCAN", "starting_structure": "a calculated one from the Alexandria database"}, "ground_state": {"method": "r²SCAN", "program": "our DFT code", "energy_above_hull_meV_per_atom": 14, "magnetic_order": "none"}, "run_times": {"this_property": ["Our DFT code, r²SCAN single point with Bader charges (12 atoms, 540 k-points): 16 s on 16 vCPUs (AMD EPYC)."]}}